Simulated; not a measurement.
{"film": "amorphous silicon oxycarbide with 9% C and no H", "guest": "Zr", "charge": "+1", "method": "Plane-wave PAW DFT in our DFT code, at Γ, in fixed periodic cells with one added atom of the guest. Many starts were proposed by a learned potential, and r²SCAN found every structure here, with a cutoff of 330 eV, coarse grids and a held total spin. Energies are single points at those structures, with a free spin and the program's search for lower electronic states, in r²SCAN, r²SCAN+rVV10 and PBEsol at 570 eV, and in HSE06 and DD-PBE0 at 510 eV. (The cutoffs are smooth, and the program's warnings quote their upper ends, 10% higher.) Another method may prefer another site, spin or path than r²SCAN's. DD-PBE0 is PBE0 with 1/ε∞ of exact exchange, here 0.39. A full shell with a wide gap was tested for a magnetic state only in r²SCAN. There is no spin–orbit coupling, and no thermal or zero-point term. A cell's highest filled and lowest empty Kohn–Sham levels are given where they lie at the guest, shifted for its images, which can put them outside the gap.", "cells": "The film is modelled by 5 periodic cells, with no surface, which were chosen from 12 for a low energy and a wide gap. Each was built from chosen groups, with no dangling bond, by Wooten, Winer and Weaire's bond switching on our own rough springs, at a chosen 2.3 g/cm³, so its chemistry is assumed, and a deposited film has more defects. The learned potential PET-MAD-S 1.6 then relaxed each, with or without a brief anneal, and kept whichever of 50 or more local disturbances lowered it, and r²SCAN+rVV10 relaxed it to zero stress. This record uses 3 of them.", "check_against_measurements": "This film and charge haven't been checked. In the method's main check, which it missed, singly charged ions' barriers in SiO₂ and As₂Se₃ were about a quarter too low. Six looser comparisons were from 56% too low to 31% too high, and four disputed or doubtful measurements were missed by factors of 2 to 9.", "known_errors": "Cells' barriers scatter by a median 21% of their mean. A missed chain leaves a barrier too high, and a missed site too low. Searched twice as hard from another seed, 11 barriers under 2.8 eV moved by a mean of 7% (37% at worst). Higher ones are usually too high: 11 moved by a mean of 12% (39% at worst), mostly downwards. The RPA, at r²SCAN's structures, differed from 113 full shells' barriers by a mean of 4%, and VASP's r²SCAN from 14 barriers by 1%. In cells four times as large, 9 barriers at charge +1 moved by a mean of 1.4%, and 3 other saddles weren't found again. Real films have rarer and deeper traps, and other defects, than a few small cells do.", "film_alone": {"atoms_in_a_cell": {"Si": 42, "C": 10, "O": 64}, "density_g_per_cm3": 2.38, "r²SCAN_permittivity_at_Γ_as_a_median_of_three_cells": {"static": 4.67, "optical": 2.57}, "gap_at_Γ_eV": {"r²SCAN": 5.34, "r²SCAN+rVV10": 5.29, "PBEsol": 4.69, "HSE06": 6.15, "DD-PBE0": 8.11}}, "definitions": "A cell's barrier is the highest top on the lowest chain of hops found that takes the guest from its lowest site to a site at least 10 Å away, and counts from the lowest site. The search, in r²SCAN, pulled the guest from the low sites in many directions, ran elastic bands between some of them, converged the saddles that mattered, and relaxed to both sides of each. The other methods were run only at the first site and r²SCAN's one or two highest tops, so they can miss their own highest. It's that atom's own barrier, with no field and no other defect. The charge is the whole cell's, and the barrier has no correction for its images. The film's strain energy is that of its atoms as they stand, with the guest taken away, over the untouched film. Its lasting change compares the last site with the first, each emptied and relaxed. Two of the film's atoms count as bonded up to 0.33 Å over their covalent radii's sum, unless both are Si, Ge, B or P and they share two or more N, O or C neighbours. A bond is listed as broken or made only if their distance also changes by over 0.5 Å, and a metal's contacts with metals, Si or Ge aren't listed.", "this_charge's_mean_energy_over_the_stablest_at_mid-gap_eV": {"r²SCAN": 0.23, "HSE06": 0.04}, "mean_barrier_eV": {"r²SCAN": 3.06, "r²SCAN+rVV10": 3.03, "PBEsol": 2.96, "HSE06": 3.13, "DD-PBE0": 3.35}, "methods_spread_percent_of_r²SCAN's": 13, "methods_agree_on_the_cells'_order": false, "rates": {"about": "log₁₀ of the rate a second of such a move, from each method's mean barrier, with an assumed prefactor of 10¹³ a second, no field, and the film and the charge unchanged. An error of 0.2 eV is 1.5 powers of ten at 400 °C.", "100 °C": {"r²SCAN": -28.3, "r²SCAN+rVV10": -27.9, "PBEsol": -27.0, "HSE06": -29.3, "DD-PBE0": -32.2, "r²SCAN's_slowest_and_fastest_cells": [-33.6, -25.6]}, "400 °C": {"r²SCAN": -9.9, "r²SCAN+rVV10": -9.7, "PBEsol": -9.2, "HSE06": -10.4, "DD-PBE0": -12.1, "r²SCAN's_slowest_and_fastest_cells": [-12.9, -8.4]}}, "by_cell": {"cell 1": {"search": "11 paths that a learned potential proposed, 1772 pulls (335 of them drawing together atoms of the film that had lost a bond) and 27 bands met 460 sites and 118 converged saddles, in 52,189 force calls, of which the last 14,668 gained little or nothing.", "barrier_eV": {"r²SCAN": 3.45, "r²SCAN+rVV10": 3.45, "PBEsol": 3.21, "HSE06": 3.56, "DD-PBE0": 3.95}, "r²SCAN": {"lowest_site": {"film's_bonds_changed": {"broken": {"Si–O": 2}, "made": {"Si–Si": 1}}, "neighbours_Å": "O 1.89, O 1.90, O 2.17", "guest's_Bader_charge_e": 2.08, "cell's_moment_μB": 1.0, "guest's_Hirshfeld_moment_μB": 0.87, "highest_filled_level": {"over_the_film's_valence_edge_eV": 1.72, "share_on_the_guest": 0.78}, "lowest_empty_level": {"over_the_film's_valence_edge_eV": 3.57, "share_on_the_guest": 0.74}, "film's_strain_energy_eV": 7.7, "atoms_within_3.6_Å_of_the_guest_xyz": "O -1.28 -0.64 1.24; O 1.39 0.42 1.23; O -1.40 1.25 -1.10; Si -1.81 2.71 -0.30; O -0.37 3.27 0.20; Si -2.30 0.50 -2.32; Si 1.96 0.15 2.74; Si -2.16 -0.61 2.63; O -1.30 -0.36 -3.20; O -2.59 2.14 0.98; O 1.65 2.64 -1.76"}, "highest_top": {"distance_from_the_lowest_site_Å": 9.5, "film's_bonds_changed_since_then": {"broken": {"Si–Si": 1, "Si–O": 2}, "made": {"Si–O": 2, "Si–Si": 1}}, "neighbours_Å": "O 1.73, O 2.43, O 2.48, O 2.59", "guest's_Bader_charge_e": 1.96, "cell's_moment_μB": 1.0, "guest's_Hirshfeld_moment_μB": 0.76, "highest_filled_level": {"over_the_film's_valence_edge_eV": 2.22, "share_on_the_guest": 0.65}, "lowest_empty_level": {"over_the_film's_valence_edge_eV": 3.72, "share_on_the_guest": 0.76}, "film's_strain_energy_eV": 9.04, "atoms_within_3.6_Å_of_the_guest_xyz": "O 0.31 0.85 1.47; O -0.47 -2.23 0.85; O -0.92 -1.75 -1.50; O -1.38 0.59 -2.11; O 2.58 1.25 -1.27; Si -1.23 -2.93 -0.46; Si -1.30 -0.88 -2.80; O -2.68 1.80 -0.53; Si 3.07 -0.26 -1.77"}, "hops": [{"top_eV": 3.14, "neighbours_at_the_top_Å": "O 1.94, O 2.04, O 2.20", "next_site_eV": 0.79, "neighbours_there_Å": "O 1.87, O 2.20, Si 2.72", "guest_moves_Å": 0.5, "film's_largest_move_Å": 2.2, "lesser_sites_passed": 1}, {"top_eV": 3.07, "neighbours_at_the_top_Å": "O 2.08, O 2.22", "next_site_eV": 0.45, "neighbours_there_Å": "O 1.96, O 2.27, O 2.47, Si 2.70, O 2.81, O 2.91", "guest_moves_Å": 1.5, "film's_largest_move_Å": 1.9}, {"top_eV": 1.98, "top_is": "the highest point of a pull or a band, as no saddle converged", "neighbours_at_the_top_Å": "O 1.95, O 2.23, O 2.28, O 2.42, O 2.65", "next_site_eV": 1.42, "neighbours_there_Å": "O 1.94, O 2.02, O 2.14, O 2.38, Si 2.54, O 2.62", "guest_moves_Å": 3.6, "film's_largest_move_Å": 0.9, "lesser_sites_passed": 2}, {"top_eV": 2.19, "neighbours_at_the_top_Å": "O 1.93, O 1.93, O 2.21, O 2.58, O 2.65, C 2.92", "next_site_eV": 0.96, "neighbours_there_Å": "O 1.91, O 1.95, C 2.25, O 2.33, O 2.75", "guest_moves_Å": 1.8, "film's_largest_move_Å": 3.1, "lesser_sites_passed": 1}, {"top_eV": 3.06, "neighbours_at_the_top_Å": "O 1.88, O 2.26, O 2.38, O 2.49, O 2.78, O 2.84, O 2.86, O 2.89", "next_site_eV": 1.65, "neighbours_there_Å": "O 2.05, O 2.34, O 2.40, O 2.42, Si 2.65, O 2.75, O 2.98", "guest_moves_Å": 4.2, "film's_largest_move_Å": 3.3, "lesser_sites_passed": 5}, {"top_eV": 3.45, "neighbours_at_the_top_Å": "O 1.73, O 2.43, O 2.48, O 2.59", "next_site_eV": 2.9, "neighbours_there_Å": "O 1.73, O 2.28, O 2.43, O 2.48, O 2.65", "guest_moves_Å": 4.0, "film's_largest_move_Å": 2.3, "lesser_sites_passed": 5}], "film's_bonds_changed_at_the_end": {"broken": {"Si–Si": 1, "Si–O": 2}, "made": {"Si–O": 2, "Si–Si": 1}}, "lasting_change_in_the_film_eV": 6.82}}, "cell 2": {"search": "13 paths that a learned potential proposed, 695 pulls (180 of them drawing together atoms of the film that had lost a bond) and 14 bands met 265 sites and 85 converged saddles, in 22,661 force calls, of which the last 7,189 gained little or nothing.", "barrier_eV": {"r²SCAN": 2.86, "r²SCAN+rVV10": 2.76, "PBEsol": 2.65, "HSE06": 3.02, "DD-PBE0": 3.17}, "r²SCAN": {"lowest_site": {"film's_bonds_changed": {"broken": {"Si–C": 1, "Si–O": 2}}, "neighbours_Å": "O 1.93, O 1.93, O 2.30, C 2.30, O 2.46, O 2.47", "guest's_Bader_charge_e": 2.42, "cell's_moment_μB": 1.0, "guest's_Hirshfeld_moment_μB": 0.25, "highest_filled_level": {"over_the_film's_valence_edge_eV": 1.63, "share_on_the_guest": 0.2}, "lowest_empty_level": {"over_the_film's_valence_edge_eV": 3.02, "share_on_the_guest": 0.21}, "film's_strain_energy_eV": 10.01, "atoms_within_3.6_Å_of_the_guest_xyz": "O 1.52 -1.02 0.61; O -1.54 -1.12 0.36; O -0.09 1.55 1.69; C -0.43 0.47 -2.22; O -1.57 1.86 -0.32; O 1.47 1.77 -0.90; Si -0.47 -1.30 -2.46; Si -2.07 1.21 -1.79; Si -0.99 2.72 0.89; Si 0.77 1.78 -2.44; Si 1.95 -2.57 0.44; O 0.57 -3.29 0.01; Si -3.15 -1.15 0.12; Si 1.35 1.90 2.66"}, "highest_top": {"distance_from_the_lowest_site_Å": 5.4, "film's_bonds_changed_since_then": {"broken": {"Si–C": 1, "Si–O": 2}, "made": {"Si–C": 1, "Si–O": 2}}, "neighbours_Å": "O 2.11, O 2.14, C 2.33, O 2.33, O 2.34, O 2.42", "guest's_Bader_charge_e": 2.29, "cell's_moment_μB": 1.0, "guest's_Hirshfeld_moment_μB": 0.42, "highest_filled_level": {"over_the_film's_valence_edge_eV": 1.85, "share_on_the_guest": 0.31}, "lowest_empty_level": {"over_the_film's_valence_edge_eV": 2.94, "share_on_the_guest": 0.63}, "film's_strain_energy_eV": 9.34, "atoms_within_3.6_Å_of_the_guest_xyz": "O -0.26 -2.01 0.56; O 1.53 1.28 0.77; C 1.24 -0.62 -1.87; O -2.32 -0.24 -0.10; O -1.20 0.46 -1.96; O -0.77 1.84 1.36; Si 2.06 0.91 -1.48; Si -0.33 -0.67 -2.79; Si 0.74 2.63 1.29; O -0.70 -1.00 2.90; Si -1.14 -2.26 1.95; Si -2.78 0.35 -1.60; O -1.09 2.96 -1.39; Si -3.36 -0.60 1.12"}, "hops": [{"top_eV": 2.28, "neighbours_at_the_top_Å": "O 1.89, O 1.91, Si 2.58", "next_site_eV": 1.29, "neighbours_there_Å": "O 1.94, O 1.96, O 2.38, Si 2.50", "guest_moves_Å": 2.4, "film's_largest_move_Å": 3.7, "lesser_sites_passed": 6}, {"top_eV": 2.67, "neighbours_at_the_top_Å": "O 1.91, O 2.30, Si 2.42", "next_site_eV": 1.74, "neighbours_there_Å": "O 1.96, O 2.29, O 2.35, O 2.45, Si 2.47", "guest_moves_Å": 2.2, "film's_largest_move_Å": 1.3, "lesser_sites_passed": 1}, {"top_eV": 2.58, "neighbours_at_the_top_Å": "O 1.95, O 2.12, O 2.48, O 2.50, Si 2.52", "next_site_eV": 0.12, "neighbours_there_Å": "O 1.94, O 2.23, O 2.34, Si 2.52, O 2.86", "guest_moves_Å": 0.8, "film's_largest_move_Å": 1.4, "lesser_sites_passed": 1}, {"top_eV": 1.58, "neighbours_at_the_top_Å": "O 1.85, Si 2.65", "next_site_eV": 0.49, "neighbours_there_Å": "O 1.92, O 2.34, O 2.45, O 2.57, Si 2.79", "guest_moves_Å": 2.8, "film's_largest_move_Å": 0.4}, {"top_eV": 2.86, "neighbours_at_the_top_Å": "O 2.11, O 2.14, C 2.33, O 2.33, O 2.34, O 2.42", "next_site_eV": 1.98, "neighbours_there_Å": "O 1.89, O 2.12, C 2.23, O 2.50", "guest_moves_Å": 2.7, "film's_largest_move_Å": 1.6, "lesser_sites_passed": 6}, {"top_eV": 2.48, "neighbours_at_the_top_Å": "O 2.31, O 2.51, O 2.63, O 2.92", "next_site_eV": 2.28, "neighbours_there_Å": "O 2.31, O 2.35, O 2.58", "guest_moves_Å": 6.3, "film's_largest_move_Å": 1.5, "lesser_sites_passed": 7}], "film's_bonds_changed_at_the_end": {"made": {"Si–C": 1, "Si–O": 2}}, "lasting_change_in_the_film_eV": 0.0}}, "cell 3": {"search": "3 paths that a learned potential proposed, 848 pulls (286 of them drawing together atoms of the film that had lost a bond) and 18 bands met 392 sites and 68 converged saddles, in 32,057 force calls, of which the last 1,475 gained little or nothing.", "barrier_eV": {"r²SCAN": 2.87, "r²SCAN+rVV10": 2.87, "PBEsol": 3.03, "HSE06": 2.81, "DD-PBE0": 2.92}, "r²SCAN": {"lowest_site": {"film's_bonds_changed": {"broken": {"Si–O": 7, "Si–C": 1}, "made": {"Si–O": 5, "Si–C": 1}}, "neighbours_Å": "O 1.92, O 1.99, O 2.18, O 2.31, O 2.62", "guest's_Bader_charge_e": 2.37, "cell's_moment_μB": 1.0, "guest's_Hirshfeld_moment_μB": 0.39, "highest_filled_level": {"over_the_film's_valence_edge_eV": 1.26, "share_on_the_guest": 0.33}, "lowest_empty_level": {"over_the_film's_valence_edge_eV": 2.85, "share_on_the_guest": 0.37}, "film's_strain_energy_eV": 8.74, "atoms_within_3.6_Å_of_the_guest_xyz": "O -1.26 -1.00 -1.05; O 0.41 1.06 -1.63; O 1.88 -0.76 -0.79; O 1.00 1.46 1.48; O -1.39 0.90 2.03; Si 1.86 -2.01 0.46; O -1.52 2.54 -1.00; Si -0.22 1.96 2.50; Si -0.48 2.27 -2.22; Si 2.53 -0.19 -2.24; Si -1.65 -1.53 -2.52; O 3.08 1.41 -0.02; O -3.30 1.14 0.34; Si 2.65 1.85 1.46"}, "highest_top": {"distance_from_the_lowest_site_Å": 5.5, "film's_bonds_changed_since_then": {"broken": {"Si–C": 1, "Si–O": 5}, "made": {"Si–O": 5, "Si–C": 1}}, "neighbours_Å": "O 1.74, O 2.45, O 2.50, O 2.74", "guest's_Bader_charge_e": 1.92, "cell's_moment_μB": 1.0, "guest's_Hirshfeld_moment_μB": 0.9, "highest_filled_level": {"over_the_film's_valence_edge_eV": 2.77, "share_on_the_guest": 0.79}, "film's_strain_energy_eV": 7.7, "atoms_within_3.6_Å_of_the_guest_xyz": "O -1.73 -0.10 0.13; O 1.50 1.94 -0.09; O 1.96 -0.82 1.32; O -0.19 2.12 1.73; O 0.71 1.61 -2.52; O -0.94 -2.61 1.75; Si 1.26 2.79 1.32; O 3.09 -0.81 -1.06; Si 1.74 2.51 -1.63; Si 3.44 -0.63 0.51; O -1.57 -0.67 3.14"}, "hops": [{"top_eV": 2.19, "neighbours_at_the_top_Å": "O 2.02, O 2.07, O 2.10, O 2.17, O 2.24, O 2.63", "next_site_eV": 0.87, "neighbours_there_Å": "O 1.89, O 1.97, O 2.34, O 2.50", "guest_moves_Å": 1.4, "film's_largest_move_Å": 3.5, "lesser_sites_passed": 4}, {"top_eV": 2.45, "top_is": "the highest point of a pull or a band, as no saddle converged", "neighbours_at_the_top_Å": "O 1.89, O 1.97, O 2.41, O 2.77", "next_site_eV": 1.25, "neighbours_there_Å": "O 1.89, O 2.00, O 2.09", "guest_moves_Å": 1.2, "film's_largest_move_Å": 1.8, "lesser_sites_passed": 1}, {"top_eV": 2.76, "neighbours_at_the_top_Å": "O 1.91, O 1.94, O 2.00", "next_site_eV": 0.48, "neighbours_there_Å": "O 1.94, O 1.97, O 2.29, O 2.70, O 2.71", "guest_moves_Å": 2.2, "film's_largest_move_Å": 2.4, "lesser_sites_passed": 3}, {"top_eV": 2.68, "top_is": "the highest point of a pull or a band, as no saddle converged", "neighbours_at_the_top_Å": "O 1.92, O 1.99", "next_site_eV": 1.51, "neighbours_there_Å": "O 1.91, O 1.92, O 2.38, O 2.53, O 2.64", "guest_moves_Å": 3.7, "film's_largest_move_Å": 2.8, "lesser_sites_passed": 2}, {"top_eV": 2.87, "neighbours_at_the_top_Å": "O 1.74, O 2.45, O 2.50, O 2.74", "next_site_eV": 0.8, "neighbours_there_Å": "O 1.91, O 2.11, O 2.19, O 2.48, O 2.48, Si 2.94, O 2.99", "guest_moves_Å": 7.8, "film's_largest_move_Å": 5.2, "lesser_sites_passed": 9}, {"top_eV": 2.63, "neighbours_at_the_top_Å": "O 1.90, O 1.92, Si 2.75", "next_site_eV": 2.21, "neighbours_there_Å": "O 1.90, O 1.91, Si 2.79", "guest_moves_Å": 1.9, "film's_largest_move_Å": 1.7}], "film's_bonds_changed_at_the_end": {"broken": {"Si–C": 1, "Si–O": 7}, "made": {"Si–O": 7, "Si–C": 1}}, "lasting_change_in_the_film_eV": -2.78}}}, "doubts": ["Some of these results are doubtful; see the notes after them."], "notes_on_the_results": {"doubts": ["In cell 1 the guest leaves the film damaged, so a lower way probably exists, which may be a collective one.", "In the single step over the highest top in cell 2, one of the film's atoms moves 1.0 Å, and the guest only 0.3 Å. That may be what frees the guest, or a lower chain may avoid it.", "The search in cell 3 was still finding lower chains or sites near its end."]}, "run_times": ["further relaxations at one charge, in r²SCAN at the searches' cutoff, in our DFT code, 3 runs (117 atoms): 152 to 179 s each on one H100.", "a stretch of the search for hops, in r²SCAN at the searches' cutoff, in our DFT code, 11 runs (117 atoms): 928 to 4,244 s each on one H100.", "searches for saddles and their ends with a learned potential, and not DFT, 6 runs (117 atoms): 271 to 601 s each on one shared H100.", "saddles from proposed paths, in r²SCAN at the searches' cutoff, in our DFT code, 3 runs (117 atoms): 204 to 640 s each on one H100.", "bands that could complete a lower chain, in r²SCAN at the searches' cutoff, in our DFT code, 3 runs (117 atoms): 74 to 278 s each on one H100.", "single points in r²SCAN, with the search for lower states, in our DFT code, 11 runs (116 to 117 atoms): 65 to 1,576 s each on 8 vCPUs (AMD EPYC 9755).", "single points in r²SCAN, then r²SCAN+rVV10, then PBEsol, with the search for lower states, in our DFT code, 8 runs (117 atoms): 219 to 316 s each on 8 vCPUs (AMD EPYC 9755).", "single points in HSE06, then DD-PBE0, with the search for lower states, in our DFT code, 8 runs (117 atoms): 26 to 41 s each on one H100.", "relaxations of the film with the guest taken out, in r²SCAN at the searches' cutoff, in our DFT code, 3 runs (116 atoms): 331 to 716 s each on 4 vCPUs (AMD EPYC, AMD EPYC 9755)."]}